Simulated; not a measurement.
{"property": "how strain changes a hop's barrier", "host": "zircon-type HfSiO4", "formula": "HfSiO4", "defect": "an interstitial C", "symbol": "C_i", "method": "Plane-wave PAW DFT, in a supercell of 180 sites with one k-point away from Γ, Gaussian smearing of 0.01 eV and no symmetry, at 0 K and without vibrations, dispersion or spin–orbit coupling. The starts are the lowest form and the highest saddle of the lowest path for long-range travel that a search with elastic bands had found in r²SCAN, without strain and with an older build. r²SCAN relaxed the atoms to 0.005 eV/Å without strain, and to 0.01 at each strain of the series. The saddle, to twice those forces, came from a minimum-mode search that tested its curvature and order once but not its ends, and was mostly followed by relaxations across that mode and our own Newton steps along it. HSE06 and PBEsol each moved the atoms again, without strain. Each method has its own lattice and elastic constants, and its cutoff's middle is 570 eV in r²SCAN, 510 eV in HSE06 and 510 eV in PBEsol. Each relaxed cell was searched for lower electronic states. A strained one starts from the unstrained structure and magnetic order, so another form may come lower under strain. Dipoles come from the stress less the perfect supercell's, averaged over the defect's own symmetry. Charged formation energies have Kumagai and Oba's correction, with r²SCAN's static permittivity and its slope in the strain. Their dipoles take the band edge's own slope, in place of the program's estimated offset. A barrier is a plain difference of energies.", "known_error": "This kind missed its check against measurements. The main methods missed five measured migration volumes, all small, by 93% of their mean size on average. Only one was in a host with a gap, germanium, where r²SCAN has the right sign but over twice the size. No saddle's anisotropy was checked. A migration volume can depend on the supercell's size, mostly in oxides and Ge. In r²SCAN a larger supercell changed 13 of 77 migration volumes by over 10% and 0.5 Å³, with a median of 19% among those. Ten of them were among the 32 in oxides, and two among the five in Ge.", "definitions": "Strain and stress are positive in tension. The conventional cell's a lies along x and its b in the plane of x and y, and tensors are listed as xx, yy, zz, yz, xz and xy. The elastic dipole is minus the formation energy's slope in the strain, with the atoms' chemical potentials fixed. The relaxation volume is that energy's slope in the pressure, where 1 Å³ is 6.24 meV/GPa. It's the crystal's change of volume at a fixed number of sites. An atom's listed neighbours are only its nearest, and may leave out bonds that are over about a tenth longer. A charged defect's values depend on where its electrons go, and have the Fermi level tied to the valence band's top unless they name the conduction band. Where a strain splits either edge, dipoles and slopes take its mean. The barrier is the saddle's energy over the lowest form's, which needn't lie beside it, and leaves out the defect's formation. The migration dipole is the saddle's less the mean over the lowest form's orientations, and a positive migration volume means that pressure raises the barrier. Under biaxial strain the crystal is a film on the named plane with a free face, and under uniaxial stress a bar along the named direction with free sides, both by linear elasticity. Slopes are for the printed orientation under each equivalent plane or direction. The series takes at each sign the one that lowers the energy most, as if the defect could turn, and does so for the form and the saddle separately, so it gives the easiest copy of this hop, which needn't be enough for long-range travel. The barrier's slopes hold only while a strain splits the lowest form's orientations by less than kT.", "notes": ["Another saddle on the path lay within 0.15 eV of this one, and could become the highest under strain.", "This charge needn't be the stable one at a given Fermi level.", "Without strain, one such path runs only along one line, or any equivalent one, and the search found none as low that spreads further.", "In r²SCAN the correction for the charge's images gives +4 Å³ of the relaxation volume of the lowest form, which is less sure for that.", "In r²SCAN the correction for the charge's images gives +4 Å³ of the relaxation volume of the saddle, which is less sure for that."], "host_crystal": {"space_group": "I4_1/amd", "a_b_c_Å": {"r²SCAN": [6.581, 6.581, 5.971], "HSE06": [6.591, 6.591, 5.958], "PBEsol": [6.582, 6.582, 5.965]}, "volume_per_atom_Å3": {"r²SCAN": 10.78, "HSE06": 10.78, "PBEsol": 10.77}, "bulk_modulus_GPa": {"r²SCAN": 235, "HSE06": 231, "PBEsol": 226}, "elastic_constants_in_r²SCAN_GPa": {"C11": 448, "C12": 69, "C13": 156, "C33": 501, "C44": 117, "C66": 53}, "band_gap_eV": {"r²SCAN": 5.99, "HSE06": 7.24, "PBEsol": 5.37}, "gap_under_pressure_meV_per_GPa": {"r²SCAN": 24.8, "HSE06": 24.6, "PBEsol": 22.8}}, "lowest_form": {"charge": 4, "net_spin_μB": 0, "structure_in_r²SCAN": {"point_group_within_0.1_Å": "1", "in_words": "One C lies between the sites, with 2 O at 1.24 to 1.25 Å and 1 O at 1.41 Å. One Si lies between the sites, with 4 O at 1.59 to 1.69 Å. A site of Si, which in the perfect crystal has 4 neighbours at a mean 1.62 Å, is empty, with 4 O at 1.59 to 1.73 Å from its middle. The host's other largest moves are O by 0.60 Å, O by 0.48 Å, O by 0.43 Å and O by 0.42 Å.", "nearest_atoms_Å": ["C 1.34 1.02 0.10", "Si -1.31 -1.14 -0.05", "O 0.41 1.36 0.84", "O 1.29 0.37 -0.97", "O 2.67 1.28 0.49", "O -0.22 -1.14 1.11", "O -1.32 -0.05 -1.20", "O -2.92 -1.09 0.47", "O -1.25 -2.75 -0.57"]}, "Bader_charges_and_volumes_in_r²SCAN": "C +2.33 e and 2.7 Å³; Si +3.31 e and 2.8 Å³; the perfect host's Hf +2.81 e and 9.4 Å³; the perfect host's O -1.53 e and 13.1 Å³; the perfect host's Si +3.32 e and 2.8 Å³", "elastic_dipole_eV": {"r²SCAN": [12.0, 16.1, 15.6, -5.6, 3.5, -0.5], "HSE06": [12.1, 16.5, 16.7, -5.7, 3.5, -0.3], "PBEsol": [11.3, 14.7, 15.3, -5.1, 3.2, -0.5]}, "relaxation_volume_Å3": {"r²SCAN": 9.8, "HSE06": 10.3, "PBEsol": 9.6}, "relaxation_volume_with_the_Fermi_level_at_the_conduction_band_Å3": {"r²SCAN": 25.7, "HSE06": 26.1, "PBEsol": 24.2}}, "saddle": {"charge": 4, "net_spin_μB": 0, "structure_in_r²SCAN": {"point_group_within_0.1_Å": "1", "in_words": "One C lies between the sites, with 3 O at 1.29 to 1.40 Å. The host's other largest moves are Si by 0.94 Å, Si by 0.93 Å, O by 0.79 Å and O by 0.73 Å.", "nearest_atoms_Å": ["C 0.00 0.00 0.00", "O -1.11 0.53 0.40", "O 1.17 0.52 -0.18", "O -0.21 -0.90 -1.05", "Si -1.76 -1.61 -1.05", "Si 1.78 -1.59 1.38", "O -1.53 -2.56 -2.45", "O 1.70 -2.58 2.79"]}, "Bader_charges_and_volumes_in_r²SCAN": "C +2.25 e and 2.4 Å³", "elastic_dipole_eV": {"r²SCAN": [5.8, 24.3, 16.8, -1.1, 7.5, -0.1], "HSE06": [5.8, 25.0, 18.4, -1.3, 7.4, -0.2], "PBEsol": [5.2, 21.7, 16.4, -1.2, 7.0, -0.2]}, "relaxation_volume_Å3": {"r²SCAN": 10.5, "HSE06": 11.1, "PBEsol": 10.0}, "relaxation_volume_with_the_Fermi_level_at_the_conduction_band_Å3": {"r²SCAN": 26.4, "HSE06": 26.9, "PBEsol": 24.6}}, "hop": {"largest_moves_between_its_ends": "C by (0.3, 0.0, 0.9) Å", "barrier_eV": {"r²SCAN": 2.13, "HSE06": 2.07, "PBEsol": 1.91}, "migration_dipole_eV": {"r²SCAN": [-8.1, 10.4, 1.3, -1.1, 7.5, -0.1], "HSE06": [-8.4, 10.8, 1.8, -1.3, 7.4, -0.2], "PBEsol": [-7.6, 8.8, 1.2, -1.2, 7.0, -0.2]}, "migration_volume_Å3": {"r²SCAN": 0.8, "HSE06": 0.9, "PBEsol": 0.5}, "slopes_of_the_barrier": {"meV_per_%_of_biaxial_strain": {"(0 0 1)": {"r²SCAN": -15, "HSE06": -13, "PBEsol": -5}}, "meV_per_%_of_strain_under_uniaxial_stress": {"[1 0 0]": {"r²SCAN": 90, "HSE06": 94, "PBEsol": 85}, "[0 1 0]": {"r²SCAN": -104, "HSE06": -107, "PBEsol": -89}}}, "classical_rates_with_an_assumed_prefactor_of_1e13_per_s": {"at_400_°C": {"log10_of_hops_per_s": {"r²SCAN": -2.9, "HSE06": -2.5, "PBEsol": -1.3}, "factor_at_1_GPa_of_pressure": {"r²SCAN": 0.92, "HSE06": 0.91, "PBEsol": 0.94}, "range_of_the_methods_in_decades": 1.6}}}, "agreement_of_the_methods": "Each of the defect's volumes and slopes has 3 methods. Of the 8 that aren't close to zero, they agree on every sign, and their range is a median 10% of the largest size.", "series_in_r²SCAN": {"hydrostatic_pressure": {"volume_change_%": [-1.5, 0.0, 1.5], "pressure_GPa": [3.67, 0.0, -3.39], "lowest_form": {"mean_distance_from_C_to_its_2_nearest_O_Å": [1.244, 1.245, 1.247]}, "saddle": {"mean_distance_from_C_to_its_3_nearest_O_Å": [1.325, 1.329, 1.334]}, "barrier_eV": [2.141, 2.125, 2.105]}, "biaxial_strain_on_(0 0 1)": {"strain_%": [-2.0, -1.0, 0.0, 1.0, 2.0], "stress_GPa": [-9.27, -4.41, 0.0, 3.98, 7.53], "volume_change_per_unit_strain": 1.38, "lowest_form": {"mean_distance_from_C_to_its_2_nearest_O_Å": [1.244, 1.245, 1.245, 1.246, 1.247]}, "saddle": {"mean_distance_from_C_to_its_3_nearest_O_Å": [1.321, 1.325, 1.329, 1.333, 1.336]}, "barrier_eV": [2.148, 2.139, 2.125, 2.11, 2.098]}, "uniaxial_stress_along_[1 0 0]_unless_another_is_named": {"strain_%": [-1.0, 0.0, 1.0], "stress_GPa": [-4.13, 0.0, 3.83], "volume_change_per_unit_strain": 0.65, "lowest_form": {"direction": ["[1 0 0]", null, "[0 1 0]"], "mean_distance_from_C_to_its_2_nearest_O_Å": [1.245, 1.245, 1.246]}, "saddle": {"direction": ["[1 0 0]", null, "[0 1 0]"], "mean_distance_from_C_to_its_3_nearest_O_Å": [1.331, 1.329, 1.334]}, "barrier_eV": [2.059, 2.125, 2.04]}}, "run_times": ["r²SCAN relaxation and search for lower states of the perfect supercell, in the DFT code (180 atoms): 201 s on 16 vCPUs (AMD EPYC).", "r²SCAN relaxation and search for lower states, in the DFT code (181 atoms): 433 s on 16 vCPUs (AMD EPYC 9755).", "r²SCAN relaxations and searches for lower states under strain of the perfect supercell, in the DFT code, 4 runs (180 atoms): 239 to 641 s each on 16 vCPUs (AMD EPYC).", "r²SCAN relaxations and searches for lower states under strain, in the DFT code (181 atoms): 2,419 s on 16 vCPUs (AMD EPYC 9755).", "r²SCAN saddle search and search for lower states, in the DFT code (181 atoms): 1,370 s on 16 vCPUs (AMD EPYC 9755).", "r²SCAN saddle searches and searches for lower states under strain, in the DFT code (181 atoms): 2,507 s on 16 vCPUs (AMD EPYC 9755).", "HSE06 relaxation and search for lower states of the perfect supercell, in the DFT code (180 atoms): 38 s on one H200.", "HSE06 relaxation and search for lower states, in the DFT code (181 atoms): 50 s on one H100.", "HSE06 saddle search and search for lower states, in the DFT code (181 atoms): 111 s on one H100.", "PBEsol relaxation and search for lower states of the perfect supercell, in the DFT code (180 atoms): 111 s on 8 vCPUs (AMD EPYC).", "PBEsol relaxation and search for lower states, in the DFT code (181 atoms): 495 s on 8 vCPUs (Intel Xeon).", "PBEsol saddle search and search for lower states, in the DFT code (181 atoms): 203 s on 8 vCPUs (AMD EPYC)."]}